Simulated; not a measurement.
{"formula": "Mg8In2Sn", "space_group": "C2/m", "property": "Bader charges", "method": {"name": "r²SCAN, with Bader's analysis of the density", "program": "our DFT code", "known_error": "In our tests on over 100 crystals, our DFT code's and VASP's mean charges of an element differed by 0.01 e in the median, and by about 0.3 e at most, in perchlorates, where our DFT code's match a calculation with all the electrons."}, "notes": ["Sites are numbered by element in the order of the structure's list, and are given only where an element's atoms differ by 0.05 e or more.", "A Bader charge is not an oxidation state: in a salt it's usually smaller, and in an alloy it also counts how the atoms share the space.", "Our own script averages the atoms' charges, and gives any maximum of the density on a bond between two like atoms of a non-metal or metalloid to those atoms.", "Electrons between the atoms, as in an electride, count as an atom's unless the density has a maximum there.", "The values leave out spin–orbit coupling."], "structure": {"cell": {"a": 16.164, "b": 4.486, "c": 7.139, "beta": 106.81}, "sites": [["Mg", "4i", 0.0926, 0, 0.4563], ["Mg", "4i", 0.1809, 0, 0.9143], ["Mg", "4i", 0.3597, 0, 0.8094], ["Mg", "4i", 0.4552, 0, 0.2711], ["In", "4i", 0.2774, 0, 0.354], ["Sn", "2a", 0, 0, 0]], "relaxed_in": "r²SCAN", "starting_structure": "a calculated one from the Alexandria database"}, "values": {"mean_charges_e": {"Mg": 1.05, "In": -2.53, "Sn": -3.29}, "charges_of_unlike_sites_e": {"Mg1": 0.92, "Mg2": 1.22, "Mg3": 1.16, "Mg4": 0.88}, "mean_basin_volumes_Å3": {"Mg": 11.9, "In": 47.8, "Sn": 56.7}}, "ground_state": {"method": "r²SCAN", "program": "our DFT code", "energy_above_hull_meV_per_atom": 58, "magnetic_order": "none"}, "run_times": {"this_property": ["Our DFT code, r²SCAN single point with Bader charges (11 atoms, 392 k-points): 14 s on 16 vCPUs (AMD EPYC)."]}}